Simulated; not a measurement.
{"material": "amorphous SiO₂/largely crystalline HfO₂ with an oxide layer of 75% Sn and 25% Tc", "family": "dipole layers between amorphous silica and largely crystalline hafnia", "design": {"dopant": "Tc", "codopant": "Sn", "share": 75}, "added_cations_1e14_per_cm2": {"Sn": 5.44, "Tc": 1.81}, "method": "Learned potentials made this structure. NEP89 quenched the two films, and PET-MAD relaxed them, and then, with every mass set to 25 u, melted the middle of the stack at 5000 K, held it at 3200 K for 4.5 ps, cooled it to 1400 K in 9 ps and then to 100 K, and relaxed it. r²SCAN at 500 eV (PAW, Γ point, dipole correction) then relaxed it for up to 12 steps, towards 0.12 eV/Å. Atoms tagged 0 stayed where the potentials put them, and those tagged 2 moved as one body. The undoped stacks' and crystalline oxides' values were calculated beforehand in the DFT code, with the same PAW files. A threshold shift is the vacuum step of a blank, which is the same stack with a layer of HfO₂, less this stack's. In trials with Tc alone, no chain of bonds joined the silica to the hafnia in 8 of 11 cells. The shift of such a cell is that of two separate faces with the oxide between them, and not of a bonded gate stack.", "check_against_measurements": "This method missed its check: for six elements, differences between mean shifts were 0.32 V off, where 0.25 was allowed and predicting no change gives 0.44. That supports a large change's direction, and not its size. The other quantities are unchecked. No measured shift was compared for Sn. No measured shift was compared for Tc.", "limits": "There is no silicon channel, gate metal or fixed charge, and the layer was put at the interface by hand. The potentials have no explicit long-range electrostatics. PET-MAD's energies favour large dipoles more than r²SCAN's do, so it probably exaggerates differences between layers. The slab's free faces can set its gap. The melt's height is fixed by an assumed volume for each oxide, which the added thickness mostly repeats.", "note": "This is one small glass. Its step scatters from glass to glass by 0.6 to 1.2 V, depending on the layer, so only the mean of many is a prediction. A state's shares are as the DFT code divides it among the atoms, and another division would give other shares.", "zero_of_the_shifts": "The blank only adds HfO₂ to HfO₂, which should shift nothing, yet its vacuum step lies 0.26 ± 0.05 V from that of the stack with no layer, for an unknown cause. So the zero of these shifts is unsure by about that much, and those from the blank were mostly more negative than the measured ones.", "threshold_shift_of_all_cells_V": {"mean": 0.016, "standard_error": 0.079, "cells": 110, "mean_from_the_stack_with_no_layer": 0.303}, "r2SCAN": {"vacuum_step_hafnia_less_silica_eV": -1.805, "slab_gap_eV": 1.606, "highest_filled_state_shares": {"O": 0.96, "Si": 0.02, "Hf": 0.0, "Sn": 0.02, "Tc": 0.0}, "lowest_empty_state_shares": {"O": 0.5, "Si": 0.0, "Hf": 0.02, "Sn": 0.0, "Tc": 0.48}, "threshold_shift_V": 0.422, "largest_force_left_eV_per_angstrom": 0.072, "dopants": {"Sn": {"effective_coordination_number": 4.8, "oxygen_bond_angstrom": 2.019, "share_of_its_oxygens_on_Si": 0.43, "share_of_its_oxygens_on_Hf": 0.48}, "Tc": {"effective_coordination_number": 3.93, "oxygen_bond_angstrom": 1.709, "share_of_its_oxygens_on_Si": 0.0, "share_of_its_oxygens_on_Hf": 0.62}}, "Si_O_Si_bridges": 43, "oxygens_on_one_Si": 10, "O_O_bonds": 0}, "structure_from_the_learned_potentials": {"cell_angstrom": [10.5, 10.5, 30.0], "elements": "O O O O O O O O Si O Si O O O Si O Si O O Si O Si O O Si Si Si O O O Si O O O Si O Si O O O Si O O O O O O O O Si Si Si Si O Si O O O O Si O O Si O Si O Si O O O Si Si Hf O O Hf Hf O O O O Hf O O O O O Hf O Hf O O O O Hf O O Hf O Hf O Hf O O O O O O Hf O O O O Hf Hf Hf O Hf O O Hf O O O Hf O Hf O O O Hf Hf O O Hf O Hf O O O Hf O Hf O O O Sn O Tc O Tc O Sn O O O O O O Sn O O Sn O O O O O Sn O Sn", "tags": "001010101101101100101000000111100101010101101000101000101111001110101011212122221212212111121121211212122211222212112122112122122122112111121211111111111111111111111111111", "positions_angstrom": [[5.346, 7.885, 5.429], [6.791, 5.822, 5.83], [6.083, 0.489, 10.028], [0.037, 2.566, 6.645], [6.27, 6.496, 11.6], [3.437, 4.273, 8.064], [2.866, 9.528, 14.754], [1.665, 0.792, 5.677], [3.609, 8.938, 10.956], [8.305, 1.854, 10.399], [1.586, 2.216, 6.439], [7.316, 4.825, 9.916], [10.183, 8.223, 11.134], [2.336, 8.826, 7.176], [7.595, 0.646, 9.475], [1.933, 3.32, 10.085], [7.77, 0.373, 6.278], [4.191, 5.452, 5.806], [8.819, 5.52, 11.953], [1.474, 7.513, 7.652], [3.95, 1.628, 14.553], [8.383, 5.905, 6.099], [7.542, 0.557, 7.873], [5.347, 9.317, 7.626], [9.937, 8.491, 5.889], [5.214, 8.133, 8.74], [2.143, 9.734, 5.814], [0.128, 3.55, 11.909], [4.883, 8.693, 11.915], [3.854, 8.13, 9.582], [9.435, 0.753, 10.965], [5.153, 6.782, 7.825], [8.458, 3.424, 7.965], [2.253, 1.976, 12.418], [2.932, 2.97, 8.879], [3.512, 10.497, 10.571], [5.375, 6.476, 6.228], [6.201, 6.919, 14.27], [8.534, 5.994, 7.724], [2.26, 8.3, 11.634], [9.028, 3.075, 6.467], [6.979, 7.831, 16.715], [9.911, 4.882, 9.672], [8.937, 9.77, 5.979], [0.941, 5.994, 11.506], [9.098, 7.178, 5.353], [3.725, 9.862, 5.373], [1.899, 6.135, 6.872], [8.778, 10.107, 9.961], [8.52, 4.809, 8.835], [6.318, 8.093, 11.396], [2.922, 4.879, 6.633], [5.168, 9.394, 5.997], [10.449, 7.977, 7.344], [6.814, 8.11, 15.11], [0.84, 8.941, 5.11], [6.443, 8.25, 9.765], [0.432, 1.266, 10.622], [9.465, 0.272, 12.509], [1.218, 2.508, 11.301], [6.382, 10.398, 5.564], [2.355, 1.893, 7.826], [1.045, 7.465, 10.821], [4.254, 2.302, 9.544], [4.701, 1.126, 10.547], [8.192, 1.866, 5.77], [3.731, 2.304, 13.037], [2.261, 3.598, 5.841], [1.445, 7.315, 9.264], [8.988, 4.465, 5.615], [10.199, 4.974, 11.272], [7.26, 5.202, 11.509], [3.904, 2.426, 24.465], [6.652, 7.627, 21.323], [2.615, 4.179, 24.835], [5.455, 4.449, 19.36], [1.239, 4.178, 23.365], [0.117, 9.428, 23.068], [7.896, 5.921, 22.874], [7.891, 9.423, 22.874], [2.548, 4.144, 15.894], [3.901, 9.426, 24.465], [5.662, 4.303, 15.392], [5.37, 5.927, 23.067], [5.055, 7.676, 24.886], [9.487, 2.831, 19.931], [2.643, 9.426, 22.882], [7.719, 2.29, 20.689], [4.203, 4.174, 17.884], [0.372, 4.171, 19.456], [6.954, 4.254, 21.093], [7.861, 7.675, 24.826], [6.227, 9.228, 19.301], [1.511, 6.901, 15.856], [1.238, 7.679, 23.366], [8.423, 8.274, 14.622], [2.61, 0.676, 24.836], [2.678, 5.682, 17.088], [10.109, 7.094, 17.743], [3.907, 5.926, 24.463], [0.368, 8.167, 13.981], [6.49, 4.178, 23.36], [1.551, 2.462, 19.167], [10.302, 7.679, 24.89], [5.057, 4.177, 24.887], [2.613, 7.679, 24.838], [1.325, 0.93, 21.241], [1.508, 4.222, 21.178], [9.15, 9.426, 24.457], [2.647, 5.93, 22.881], [0.119, 2.429, 23.069], [5.366, 9.429, 23.07], [4.001, 1.079, 19.913], [9.151, 2.428, 24.458], [10.0, 7.498, 15.862], [0.218, 0.848, 19.594], [5.053, 0.678, 24.889], [5.401, 0.571, 18.688], [7.86, 0.679, 24.822], [10.3, 0.677, 24.886], [0.229, 7.642, 19.531], [4.394, 6.509, 19.635], [7.862, 4.18, 24.835], [1.523, 7.402, 21.119], [6.483, 0.678, 23.357], [7.893, 2.435, 22.874], [7.56, 9.41, 20.791], [0.122, 5.929, 23.074], [10.304, 4.176, 24.888], [4.595, 9.521, 17.5], [1.236, 0.678, 23.364], [9.151, 5.925, 24.46], [8.853, 0.438, 20.255], [6.359, 2.526, 19.185], [6.485, 7.678, 23.356], [3.524, 6.405, 13.53], [2.868, 5.916, 20.772], [4.74, 1.425, 16.917], [3.862, 3.86, 13.243], [2.645, 2.424, 22.883], [7.885, 6.151, 20.7], [5.367, 2.429, 23.069], [2.798, 2.343, 20.768], [4.034, 4.073, 20.734], [8.096, 3.348, 16.55], [6.546, 4.269, 12.583], [4.243, 3.162, 16.024], [10.018, 1.452, 17.527], [8.847, 0.493, 16.655], [10.217, 3.13, 14.847], [9.512, 4.081, 16.016], [9.631, 9.452, 16.596], [9.306, 8.83, 12.802], [9.184, 5.673, 15.332], [4.202, 6.826, 16.857], [6.085, 9.56, 14.884], [6.55, 0.69, 21.229], [0.111, 4.309, 17.379], [8.97, 8.03, 20.372], [2.356, 7.753, 14.155], [9.729, 5.65, 20.135], [8.577, 0.997, 15.093], [4.432, 10.32, 15.608], [6.786, 6.004, 18.986], [0.646, 9.519, 19.085], [7.468, 8.818, 12.173], [7.37, 0.434, 17.547], [1.766, 5.789, 18.98], [5.518, 7.66, 18.102], [4.847, 1.631, 12.07], [5.205, 5.287, 13.723]]}, "structure_after_r2SCAN": {"cell_angstrom": [10.5, 10.5, 30.0], "elements": "O O O O O O O O Si O Si O O O Si O Si O O Si O Si O O Si Si Si O O O Si O O O Si O Si O O O Si O O O O O O O O Si Si Si Si O Si O O O O Si O O Si O Si O Si O O O Si Si Hf O O Hf Hf O O O O Hf O O O O O Hf O Hf O O O O Hf O O Hf O Hf O Hf O O O O O O Hf O O O O Hf Hf Hf O Hf O O Hf O O O Hf O Hf O O O Hf Hf O O Hf O Hf O O O Hf O Hf O O O Sn O Tc O Tc O Sn O O O O O O Sn O O Sn O O O O O Sn O Sn", "tags": "001010101101101100101000000111100101010101101000101000101111001110101011212122221212212111121121211212122211222212112122112122122122112111121211111111111111111111111111111", "positions_angstrom": [[5.346, 7.885, 5.429], [6.791, 5.822, 5.83], [6.071, 0.476, 10.026], [0.037, 2.566, 6.645], [6.262, 6.498, 11.622], [3.437, 4.273, 8.064], [2.904, 9.492, 14.748], [1.665, 0.792, 5.677], [3.607, 8.954, 10.947], [8.282, 1.857, 10.4], [1.586, 2.216, 6.439], [7.316, 4.838, 9.915], [10.179, 8.221, 11.112], [2.336, 8.826, 7.176], [7.584, 0.645, 9.474], [1.938, 3.324, 10.088], [7.77, 0.373, 6.278], [4.191, 5.452, 5.806], [8.817, 5.531, 11.953], [1.474, 7.513, 7.652], [3.938, 1.616, 14.546], [8.383, 5.905, 6.099], [7.542, 0.557, 7.873], [5.347, 9.317, 7.626], [9.937, 8.491, 5.889], [5.214, 8.133, 8.74], [2.143, 9.734, 5.814], [0.128, 3.565, 11.914], [4.882, 8.717, 11.902], [3.852, 8.146, 9.58], [9.42, 0.768, 10.96], [5.153, 6.782, 7.825], [8.458, 3.424, 7.965], [2.242, 1.986, 12.419], [2.932, 2.97, 8.879], [3.494, 10.512, 10.575], [5.375, 6.476, 6.228], [6.244, 6.898, 14.303], [8.534, 5.994, 7.724], [2.263, 8.3, 11.637], [9.028, 3.075, 6.467], [7.003, 7.85, 16.726], [9.912, 4.883, 9.675], [8.937, 9.77, 5.979], [0.937, 6.008, 11.518], [9.098, 7.178, 5.353], [3.725, 9.862, 5.373], [1.899, 6.135, 6.872], [8.769, 10.112, 9.966], [8.52, 4.809, 8.835], [6.31, 8.095, 11.398], [2.922, 4.879, 6.633], [5.168, 9.394, 5.997], [10.449, 7.977, 7.344], [6.84, 8.111, 15.117], [0.84, 8.941, 5.11], [6.44, 8.238, 9.771], [0.415, 1.284, 10.621], [9.47, 0.272, 12.5], [1.21, 2.519, 11.298], [6.382, 10.398, 5.564], [2.355, 1.893, 7.826], [1.045, 7.468, 10.811], [4.258, 2.309, 9.542], [4.695, 1.132, 10.542], [8.192, 1.866, 5.77], [3.722, 2.303, 13.032], [2.261, 3.598, 5.841], [1.453, 7.313, 9.264], [8.988, 4.465, 5.615], [10.196, 4.985, 11.272], [7.261, 5.208, 11.505], [3.906, 2.478, 24.446], [6.659, 7.677, 21.308], [2.617, 4.231, 24.816], [5.457, 4.478, 19.342], [1.24, 4.23, 23.346], [0.118, 9.48, 23.05], [7.898, 5.973, 22.856], [7.892, 9.475, 22.855], [2.548, 4.145, 15.896], [3.902, 9.478, 24.447], [5.671, 4.298, 15.374], [5.371, 5.979, 23.048], [5.056, 7.728, 24.867], [9.474, 2.887, 19.895], [2.644, 9.478, 22.864], [7.717, 2.338, 20.672], [4.226, 4.204, 17.851], [0.366, 4.224, 19.443], [6.943, 4.301, 21.076], [7.862, 7.727, 24.808], [6.201, 9.276, 19.297], [1.558, 6.889, 15.763], [1.239, 7.731, 23.348], [8.451, 8.283, 14.624], [2.611, 0.728, 24.818], [2.69, 5.705, 17.06], [10.22, 7.102, 17.685], [3.908, 5.978, 24.444], [0.391, 8.191, 13.94], [6.491, 4.229, 23.341], [1.547, 2.514, 19.152], [10.303, 7.731, 24.871], [5.058, 4.228, 24.869], [2.614, 7.731, 24.82], [1.316, 0.979, 21.224], [1.492, 4.271, 21.165], [9.151, 9.478, 24.439], [2.648, 5.982, 22.863], [0.12, 2.48, 23.05], [5.367, 9.48, 23.051], [3.988, 1.136, 19.897], [9.153, 2.479, 24.44], [10.054, 7.509, 15.808], [0.209, 0.907, 19.586], [5.054, 0.729, 24.871], [5.394, 0.616, 18.687], [7.861, 0.731, 24.804], [10.301, 0.729, 24.868], [0.228, 7.688, 19.497], [4.395, 6.553, 19.619], [7.864, 4.231, 24.817], [1.513, 7.446, 21.089], [6.484, 0.73, 23.339], [7.895, 2.487, 22.856], [7.557, 9.458, 20.772], [0.123, 5.981, 23.055], [10.305, 4.227, 24.87], [4.598, 9.546, 17.485], [1.238, 0.73, 23.346], [9.152, 5.977, 24.442], [8.853, 0.498, 20.264], [6.363, 2.563, 19.162], [6.487, 7.73, 23.338], [3.599, 6.449, 13.447], [2.866, 5.966, 20.751], [4.74, 1.439, 16.91], [3.867, 3.856, 13.262], [2.646, 2.476, 22.864], [7.883, 6.202, 20.679], [5.368, 2.48, 23.05], [2.785, 2.397, 20.749], [4.02, 4.12, 20.702], [8.139, 3.378, 16.503], [6.552, 4.26, 12.569], [4.246, 3.171, 15.999], [10.013, 1.472, 17.5], [8.86, 0.479, 16.649], [10.276, 3.084, 14.835], [9.57, 4.071, 15.971], [9.653, 9.448, 16.599], [9.307, 8.835, 12.774], [9.279, 5.663, 15.274], [4.209, 6.856, 16.845], [6.101, 9.558, 14.884], [6.545, 0.739, 21.204], [0.142, 4.312, 17.348], [8.938, 8.074, 20.278], [2.379, 7.752, 14.065], [9.73, 5.709, 20.108], [8.595, 1.005, 15.096], [4.446, 10.324, 15.592], [6.782, 6.035, 18.974], [0.606, 9.579, 19.067], [7.462, 8.807, 12.186], [7.386, 0.444, 17.54], [1.792, 5.801, 18.958], [5.523, 7.691, 18.088], [4.838, 1.638, 12.065], [5.23, 5.29, 13.706]]}, "run_times": ["melt and quench of 2 cells with the learned potential PET-MAD, 64 runs (171 atoms): 4,347 to 7,940 s each on 4 vCPUs (AMD EPYC).", "r²SCAN relaxation, 126 runs (171 atoms): 133 to 1,594 s each on 16 vCPUs (AMD EPYC, Intel Xeon).", "HSE06 single point, 4 runs (171 atoms): 742 to 1,314 s each on 16 vCPUs (AMD EPYC)."]}